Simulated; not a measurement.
{"what": "Modifying a surface, as before an etch: added HBr, on bare GaAs(110)", "coverage": "12 HBr molecules in the cell, which is 8.9 per nm², or 2 for each (1×1) cell of the unreconstructed face", "series": "The coverage changes, through 1, 3, 6, 9 and 12 in the cell.", "method": "Plane-wave PAW DFT in our DFT code, with a smooth cutoff centred on 570 eV, a Γ-centred 3×3 mesh, a dipole correction, and Gaussian smearing of 0.02 eV, extrapolated to zero. Slabs and gases were relaxed in r²SCAN+rVV10. RPBE, rev-vdW-DF2 and HSE06 are single points on the r²SCAN+rVV10 structures and lattice, and of those only rev-vdW-DF2 has dispersion. The cell keeps the untreated lattice, so a modified layer can be strained. Energies have no zero-point, thermal or spin–orbit terms, and none is a barrier. Each slab's energy had a search for lower electronic states, spin-polarised ones included (a lighter one in HSE06). Each gas is the lowest of a few shapes, in each functional's own lowest spin, which needn't be the measured ground state.", "starting_surface": "Ga₃₀As₃₀, over 135.3 Å². The slab was cut from the bulk crystal, with 5 atomic layers and a bare, relaxed back. The lowest 2 are held.", "search": "Basin hopping with short anneals, on the learned potentials PET-MAD-XS and PET-MAD-S (1.6), which have no spin, tried 20,216 structures, with the added atoms on the surface, in its bonds and beneath it. From the lowest, 400 more were tried on another learned potential. In at least one round the lowest there didn't count, as part of its layer had come off or stood too high. The lowest structures on like materials, at a neighbouring coverage (after a further search) and with other added elements were also tried here, first on a learned potential. The surface's own atoms could move, but none was added or lost. A structure didn't count if a molecule had come off (but for a hydride that hydrogen bonds hold), if two like added atoms had bonded, if one lay among the held atoms, or if it stood over 6 Å above the starting top. As that limit had refused lower structures here, a last search of 5,923 more, and then on the other potential, allowed 9 Å. DFT calculated 27 of them and relaxed 17, with PET-MAD-S choosing the optimiser's steps. The lowest in this cell needn't be the real surface's form, nor one that it can reach.", "known_errors": "This kind's check against measurements passed for structures, and missed for energies and levels. In r²SCAN+rVV10, 25 bond lengths of adatoms on metals, Si and Ge were off by a mean 1.3% (0.03 Å), and the commonest site was right in all 30 layers, though for I on Ni(100) the lowest structure was a rebuilt one, and not the measured overlayer. It overbound H, O, Cl and I on metals by a mean 12% of the bond to the free atom (0.41 eV in 14 cases, against a mark of 8%), and by 28% in the four with a halogen. On those 14, rev-vdW-DF2 erred by 12% and RPBE by 5%. They take the lowest calculated coverage, which can be below the measured one. In r²SCAN+rVV10, eight changes of a work function, ionisation energy or electron affinity were off by a mean 38% (0.51 eV, against a mark of 25%), and 11 of 12 measured signs were right. The largest error was 87% (2.6 eV), for O on diamond, where the search found a rebuilt layer that the real surface needn't have. No binding energy was checked on a semiconductor. Against nine measured enthalpies of reactions among main-group gases, the bare electronic energies were off by a mean 2% (0.16 eV) in r²SCAN+rVV10, 8% in RPBE, 5% in rev-vdW-DF2 and 2% in HSE06. Against four of tungsten's fluorides, which also lack spin–orbit coupling, r²SCAN+rVV10 overbound by a mean 7% (0.9 eV). Removal energies haven't been checked against measurements, and aren't etch rates. They can jump by several eV between coverages, with how well the hole heals. Of about 1,600 whose remaining atoms another calculation also reached, a fifth were over 10% lower with the rest in its lowest known form. RPBE's removal energies can be far below the others'. In one test each on Si, TiN and HfO₂, relaxing the slabs in RPBE at its own volume raised them by 1, 5 and 19% (up to 0.65 eV), which closed under a fifth of that difference. A second search, twice as hard and from another seed, ended over 0.05 eV a cell above or below the first in 3 of 78 plain overlayers, and in 33 of 76 rebuilt layers. Those 33 differed by a median 3% of the mean reaction energy (0.04 eV), and four by over 10%. On the same structures and one k-point, VASP differed from our DFT code by a mean 0.7% in both 173 reaction energies (0.01 eV) and 100 removal energies (0.03 eV). Lower structures can still have been missed. A rebuilt layer's shift of levels depends on the structure that its search ended in, which all the methods share. In 76 such layers a second search moved it by a mean 22% (0.24 eV) in r²SCAN+rVV10, and by up to 2 eV, with a change of sign. It moved 78 plain overlayers' shifts by a mean 4%, and seven of those by 0.05 to 0.5 eV.", "lowest_structure_in_r²SCAN+rVV10": "Back bonds broken in the cell: 11. Added atoms that lie beneath a neighbour: 1. Atoms other than H, N, O, S and halogens that lie over 1.2 Å from the starting places that they best match: 3 As (up to 6.6 Å; 3 lifted by over 1.5 Å, and at most 3.8) and 3 Ga (up to 5.3 Å; 3 lifted by over 1.5 Å, and at most 4.7). Still whole: 0 of the 12 HBr. New bonds among the surface's own atoms: 4 As–Ga.", "reaction_energies_eV (negative is downhill)": [{"reaction": "HBr(g) → HBr(surface, split or whole)", "mean_from_the_starting_surface": {"r²SCAN+rVV10": -1.12, "RPBE": -0.56, "rev-vdW-DF2": -0.96, "HSE06": -0.86}, "methods_on_its_sign": "they agree", "mean_from_9_to_12_in_the_cell": {"r²SCAN+rVV10": -0.78, "RPBE": -0.48, "rev-vdW-DF2": -0.75, "HSE06": -0.58}}], "taking_off_an_atom": {"about": "The energy to take one atom of the surface into the gas, alone or with ligands from within 5 Å. PET-MAD-S ranked up to 12 unlike atoms that have enough within that reach, mostly with only their own and the nearest others, and DFT relaxed what the easiest of those left behind. That had no further search, so each value is an upper bound on its reaction's energy in this cell. A lone atom was taken from a modified site. Bonds and moves are net changes, since a like atom can drop into the hole. Only these products were tried.", "from_this_surface": [{"leaves_as": "GaBr₃(g)", "its_unpaired_electrons_in_r²SCAN+rVV10": 0, "energy_eV": {"r²SCAN+rVV10": 1.35, "RPBE": 0.15, "rev-vdW-DF2": 1.2, "HSE06": 0.68}, "methods_on_the_sign": "they agree", "bonds_cut": {"Ga–Br": 5}, "net_bonds_gained_by_the_rest": {"Ga–Br": 2}, "its_ligands": "It had 3 of its 3 ligands, but by the net change it left 2 of those behind, and took 2 from other atoms.", "atoms_tried": 3, "largest_move_of_the_rest_Å": 2.08}], "from_the_starting_surface": [{"leaves_as": "Ga(g)", "its_unpaired_electrons_in_r²SCAN+rVV10": 1, "energy_eV": {"r²SCAN+rVV10": 5.01, "RPBE": 3.89, "rev-vdW-DF2": 4.36, "HSE06": 4.7}, "methods_on_the_sign": "they agree", "bonds_cut": {"As–Ga": 3}, "net_bonds_gained_by_the_rest": {"As–As": 1}, "atoms_tried": 2, "largest_move_of_the_rest_Å": 1.27}], "gave_no_value": ["AsBr₃"]}, "the_modified_layer": {"about": "All in r²SCAN+rVV10, as means over each group. For the surface's own atoms, two numbers are the values before and after the modification. Bonds are judged by distance. A back bond joins two of the starting surface's atoms, other than H and terminal groups, and counts as broken once it's 25% longer or another atom has gone into it. ICOHP (more negative for a stronger covalent bond, and not a bond energy) and the bond order ICOBI come from our DFT code's own, still provisional projection, and compare only between bonds of the same elements. Bader's charges are left out where their basins are in doubt. Löwdin's depend on the projection, and show only trends.", "added_atoms": [{"atoms": "10 Br, bonded to 1 Ga", "height_over_those_Å": 1.16, "Bader_charge_e": -0.53, "Löwdin_charge_e": -0.23, "Br–Ga": {"length_Å": 2.329, "ICOHP_eV": -5.98, "ICOBI": 0.89}}, {"atoms": "1 Br, bonded to 2 Ga", "height_over_those_Å": 1.37, "Bader_charge_e": -0.49, "Löwdin_charge_e": -0.06, "Br–Ga": {"length_Å": 2.504, "range_Å": [2.4, 2.61], "ICOHP_eV": -4.08, "ICOBI": 0.6}}, {"atoms": "1 Br, bonded to 1 Ga, with at least one of those over 0.6 Å above it", "height_over_those_Å": -1.9, "Bader_charge_e": -0.54, "Löwdin_charge_e": -0.25, "Br–Ga": {"length_Å": 2.334, "ICOHP_eV": -5.75, "ICOBI": 0.84}}, {"atoms": "12 H, bonded to 1 As", "height_over_those_Å": 0.72, "Bader_charge_e": -0.15, "Löwdin_charge_e": 0.07, "H–As": {"length_Å": 1.499, "ICOHP_eV": -6.19, "ICOBI": 0.93}}], "lowest_and_highest_added_atom_over_the_starting_top_Å": [-1.09, 5.58], "mean_distance_to_the_nearest_like_added_atom_Å": {"H": 2.88, "Br": 3.83}, "the_surface's_atoms": [{"atoms": "5 As, bonded to 1 H of the added atoms", "rise_Å": -0.18, "Bader_charge_e": [-0.71, -0.3], "change_of_Löwdin_charge_e": 0.18, "back_bonds_an_atom": {"before": 3.6, "kept": 3.0, "broken": 0.6}, "kept_back_bonds": {"to": "Ga", "length_Å": [2.447, 2.436], "ICOHP_eV": [-5.05, -5.09], "ICOBI": [0.848, 0.818]}}, {"atoms": "1 lifted As, bonded to 1 H of the added atoms", "rise_Å": 1.76, "Bader_charge_e": [-0.63, -0.13], "change_of_Löwdin_charge_e": 0.01, "back_bonds_an_atom": {"before": 3.0, "kept": 1.0, "broken": 2.0, "new": {"Ga": 1.0}}, "kept_back_bonds": {"to": "Ga", "length_Å": [2.417, 2.418], "ICOHP_eV": [-5.55, -5.19], "ICOBI": [0.986, 0.885]}}, {"atoms": "2 lifted As, bonded to 3 H of the added atoms", "rise_Å": 2.78, "Bader_charge_e": [-0.63, 0.73], "change_of_Löwdin_charge_e": 0.56, "back_bonds_an_atom": {"before": 3.0, "kept": 0.0, "broken": 3.0, "new": {"Ga": 1.0}}}, {"atoms": "5 Ga, bonded to 1 Br of the added atoms", "rise_Å": 0.15, "Bader_charge_e": [0.71, 0.95], "change_of_Löwdin_charge_e": 0.05, "back_bonds_an_atom": {"before": 3.6, "kept": 3.0, "broken": 0.6}, "kept_back_bonds": {"to": "As", "length_Å": [2.442, 2.444], "ICOHP_eV": [-5.12, -4.95], "ICOBI": [0.847, 0.789]}}, {"atoms": "1 lifted Ga, bonded to 1 Br of the added atoms", "rise_Å": 2.51, "Bader_charge_e": [0.68, 0.93], "change_of_Löwdin_charge_e": -0.03, "back_bonds_an_atom": {"before": 3.0, "kept": 0.0, "broken": 3.0, "new": {"As": 3.0}}}, {"atoms": "1 lifted Ga, bonded to 3 Br of the added atoms", "rise_Å": 4.68, "Bader_charge_e": [0.68, 1.17], "change_of_Löwdin_charge_e": 0.16, "back_bonds_an_atom": {"before": 3.0, "kept": 1.0, "broken": 2.0}, "kept_back_bonds": {"to": "As", "length_Å": [2.417, 2.418], "ICOHP_eV": [-5.55, -5.19], "ICOBI": [0.986, 0.885]}}, {"atoms": "1 lifted Ga, bonded to 4 Br of the added atoms", "rise_Å": 4.28, "Bader_charge_e": [0.68, 1.41], "change_of_Löwdin_charge_e": 0.21, "back_bonds_an_atom": {"before": 3.0, "kept": 0.0, "broken": 3.0}}], "broken_back_bonds_in_the_cell": 11}, "levels_eV": {"about": "The edges are the highest filled and lowest empty levels on the mesh, from the vacuum over the top face. The whole slab's are often states of its untreated back, so the upper half's take only levels with a third or more of their weight above about the starting slab's middle, and can jump by 1 eV or more as a level crosses that share. They are a thin slab's, which may be surface states, and aren't the bulk's ionisation energy or electron affinity.", "edges": {"r²SCAN+rVV10": {"before": {"whole_slab": [-5.17, -4.08], "upper_half": [-5.17, -4.08]}, "after": {"whole_slab": [-6.21, -4.9], "upper_half": [-6.21, -4.57]}}, "HSE06": {"before": {"whole_slab": [-5.33, -3.91], "upper_half": [-5.33, -3.91]}, "after": {"whole_slab": [-6.46, -4.79], "upper_half": [-6.46, -4.41]}}}, "rise_of_the_vacuum_level_over_the_held_atoms'_potential": {"r²SCAN+rVV10": 0.99, "RPBE": 1.07, "rev-vdW-DF2": 1.03, "HSE06": 1.08}}, "other_structures": {"others_that_r²SCAN+rVV10_relaxed_to_within_0.01_to_0.2_eV_a_cell": 3, "some_with_other_sites_or_bonds (which needn't be the next lowest)": [{"r²SCAN+rVV10_energy_above_this_one_eV_a_cell": 0.19, "added_atoms": "10 Br bonded to 1 Ga; 10 H bonded to 1 As; 2 H bonded to 1 As, with at least one of those over 0.6 Å above it; 1 Br bonded to 1 Ga, with at least one of those over 0.6 Å above it; 1 Br bonded to 2 Ga. Broken bonds of the surface's own: 11. New ones: 4."}, {"r²SCAN+rVV10_energy_above_this_one_eV_a_cell": 0.2, "added_atoms": "10 H bonded to 1 As; 9 Br bonded to 1 Ga; 2 Br bonded to 1 Ga, with at least one of those over 0.6 Å above it; 2 H bonded to 1 As, with at least one of those over 0.6 Å above it; 1 Br bonded to 2 Ga, with at least one of those over 0.6 Å above it. Broken bonds of the surface's own: 9. New ones: 2."}]}, "structure": {"about": "Relaxed in r²SCAN+rVV10, in Cartesian Å, and without its 36 deepest atoms.", "cell": [[11.98, 0.0, 0.0], [0.0, 11.295, 0.0], [0.0, 0.0, 28.0]], "added": ["Br 9.11 4.28 16.04", "Br 5.36 4.37 15.63", "H 11.04 1.84 15.26", "H 8.85 1.09 15.07", "Br 2.39 1.91 14.85", "Br 7.26 7.36 14.57", "H 10.55 0.04 13.88", "Br 5.94 1.19 13.79", "H 3.40 10.46 13.44", "H 5.37 9.40 12.69", "Br 11.85 4.13 12.31", "Br 8.12 9.95 12.17", "Br 0.26 9.94 12.17", "Br 3.91 4.16 12.17", "H 3.26 8.55 12.07", "H 8.40 5.46 11.79", "H 2.01 2.21 11.38", "H 5.96 2.27 11.23", "Br 5.94 7.15 10.18", "Br 10.01 7.03 10.08", "Br 1.99 6.99 10.07", "H 0.01 5.01 9.41", "H 7.93 5.01 9.38", "H 4.06 5.02 9.37"], "others": ["Ga 7.59 5.07 14.47", "As 10.05 1.41 14.24", "Ga 4.33 2.87 14.07", "Ga 9.79 3.02 12.30", "As 4.01 9.83 12.24", "As 7.68 4.19 12.22", "As 9.98 1.45 10.34", "Ga 11.93 11.27 10.28", "Ga 8.07 11.27 10.26", "Ga 3.99 11.26 10.19", "As 1.98 1.33 10.17", "As 6.01 1.30 10.10", "Ga 10.00 2.74 8.28", "As 11.96 9.87 8.27", "As 8.00 9.86 8.26", "Ga 6.00 8.46 8.24", "As 3.98 9.83 8.24", "Ga 1.96 8.44 8.23", "Ga 9.98 8.44 8.23", "Ga 2.01 2.80 8.22", "As 11.98 4.16 8.17", "Ga 6.00 2.76 8.16", "As 8.00 4.14 8.15", "As 4.01 4.16 8.14"]}, "run_times": ["r²SCAN+rVV10 relaxation of the starting surface in our DFT code, with other functionals' single points (60 atoms): 781 s on 16 vCPUs (AMD EPYC).", "r²SCAN+rVV10 relaxations of a gas in our DFT code, with other functionals' single points, 3 runs (1 to 4 atoms): 138 to 657 s each on 8 vCPUs (AMD EPYC, Intel Xeon).", "relaxations with the treatment undone, on the learned potential PET-MAD-S (1.6): 30 s on 16 vCPUs (AMD EPYC 9755).", "r²SCAN+rVV10 relaxations of the surfaces that products leave behind, in our DFT code, with other functionals' single points, 3 runs (59 to 80 atoms): 2,454 to 5,287 s each on 16 vCPUs (AMD EPYC, AMD EPYC 9755).", "HSE06 single points in our DFT code, from r²SCAN+rVV10's states (60 atoms): 89 s on one H200.", "basin hopping on the learned potentials PET-MAD-XS and PET-MAD-S (1.6), 4 runs (84 atoms): 1,261 to 2,797 s each on 16 vCPUs (AMD EPYC, Intel Xeon).", "random changes to structures, with no calculation, 4 runs: 4 to 6 s each on 4 vCPUs (AMD EPYC, AMD EPYC 9755).", "relaxations with a learned potential, and not DFT, 7 runs (84 atoms): 2 to 27 s each on one shared H100.", "r²SCAN+rVV10 relaxations of a coverage's candidates in our DFT code, with other functionals' single points, 3 runs (84 atoms): 1,646 to 4,272 s each on 16 vCPUs (AMD EPYC, AMD EPYC 9755, Intel Xeon 6975P-C).", "HSE06 single points in our DFT code, from r²SCAN+rVV10's states (84 atoms): 118 s on one H100."]}